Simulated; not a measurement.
{"material": "amorphous SiO₂/largely crystalline HfO₂ with an oxide layer of 75% In and 25% Ge", "family": "dipole layers between amorphous silica and largely crystalline hafnia", "design": {"dopant": "Ge", "codopant": "In", "share": 75}, "added_cations_1e14_per_cm2": {"Ge": 1.81, "In": 5.44}, "method": "Learned potentials made this structure. NEP89 quenched the two films, and PET-MAD relaxed them, and then, with every mass set to 25 u, melted the middle of the stack at 5000 K, held it at 3200 K for 4.5 ps, cooled it to 1400 K in 9 ps and then to 100 K, and relaxed it. r²SCAN at 500 eV (PAW, Γ point, dipole correction) then relaxed it for up to 12 steps, towards 0.12 eV/Å. Atoms tagged 0 stayed where the potentials put them, and those tagged 2 moved as one body. The undoped stacks' and crystalline oxides' values were calculated beforehand in the DFT code, with the same PAW files. A threshold shift is the vacuum step of a blank, which is the same stack with a layer of HfO₂, less this stack's.", "check_against_measurements": "This method missed its check: for six elements, differences between mean shifts were 0.32 V off, where 0.25 was allowed and predicting no change gives 0.44. That supports a large change's direction, and not its size. The other quantities are unchecked. No measured shift was compared for Ge. No measured shift was compared for In.", "limits": "There is no silicon channel, gate metal or fixed charge, and the layer was put at the interface by hand. The potentials have no explicit long-range electrostatics. PET-MAD's energies favour large dipoles more than r²SCAN's do, so it probably exaggerates differences between layers. The slab's free faces can set its gap. The melt's height is fixed by an assumed volume for each oxide, which the added thickness mostly repeats.", "note": "This is one small glass. Its step scatters from glass to glass by 0.6 to 1.2 V, depending on the layer, so only the mean of many is a prediction. A state's shares are as the DFT code divides it among the atoms, and another division would give other shares.", "zero_of_the_shifts": "The blank only adds HfO₂ to HfO₂, which should shift nothing, yet its vacuum step lies 0.26 ± 0.05 V from that of the stack with no layer, for an unknown cause. So the zero of these shifts is unsure by about that much, and those from the blank were mostly more negative than the measured ones. This layer's mean shift is negative from the blank and positive from the stack with no layer, so the calculation doesn't show which way it moves a threshold.", "threshold_shift_of_all_cells_V": {"mean": -0.143, "standard_error": 0.076, "cells": 127, "mean_from_the_stack_with_no_layer": 0.118}, "r2SCAN": {"vacuum_step_hafnia_less_silica_eV": -1.507, "slab_gap_eV": 3.047, "highest_filled_state_shares": {"Si": 0.0, "O": 0.95, "Hf": 0.05, "In": 0.0, "Ge": 0.0}, "lowest_empty_state_shares": {"Si": 0.02, "O": 0.56, "Hf": 0.07, "In": 0.31, "Ge": 0.04}, "threshold_shift_V": 0.134, "largest_force_left_eV_per_angstrom": 0.083, "dopants": {"Ge": {"effective_coordination_number": 3.95, "oxygen_bond_angstrom": 1.761, "share_of_its_oxygens_on_Si": 0.5, "share_of_its_oxygens_on_Hf": 0.25}, "In": {"effective_coordination_number": 4.62, "oxygen_bond_angstrom": 2.104, "share_of_its_oxygens_on_Si": 0.38, "share_of_its_oxygens_on_Hf": 0.67}}, "Si_O_Si_bridges": 40, "oxygens_on_one_Si": 16, "O_O_bonds": 0}, "structure_from_the_learned_potentials": {"cell_angstrom": [10.5, 10.5, 29.0], "elements": "Si Si Si O Si O Si O O O O Si Si Si Si O O Si O Si Si O O Si O Si O O Si O O Si O Si O Si Si O Si Si Si O O O O O O O O Si O O O O Si O O O O O O O O O O O O O O O O O O Hf Hf O O O O O O O O O Hf O O O O O O O O Hf O O O Hf O Hf O O Hf O Hf Hf Hf O O O Hf O O Hf Hf O O Hf O O Hf Hf O O O Hf Hf O O Hf Hf O Hf O O O O Hf Hf O O Hf O O O In In In O In O In O O O In O O Ge O O Ge O O O", "tags": "101111000111011101011101101001101000010001110000010101001001000001010111211112112111222122212111221211221122222222112222112121111211212112121221111111111111111111111", "positions_angstrom": [[4.481, 10.162, 14.189], [4.583, 10.281, 6.165], [4.554, 5.994, 10.53], [8.735, 2.536, 12.101], [1.77, 10.007, 10.498], [6.302, 2.08, 11.037], [7.96, 3.932, 8.55], [3.571, 0.845, 5.407], [2.392, 4.998, 7.669], [2.178, 2.514, 13.791], [5.752, 6.75, 9.728], [9.02, 6.722, 12.001], [2.43, 1.911, 5.924], [3.317, 8.008, 12.265], [4.931, 2.851, 10.582], [2.734, 0.486, 9.621], [4.439, 0.126, 7.768], [9.564, 3.741, 11.371], [9.932, 1.533, 7.423], [7.101, 6.63, 14.288], [7.805, 1.405, 11.325], [9.652, 5.206, 12.098], [4.771, 2.489, 8.946], [10.44, 0.118, 16.355], [7.642, 5.365, 15.254], [3.667, 1.329, 8.569], [3.196, 6.164, 9.698], [2.744, 3.464, 5.496], [8.448, 7.494, 6.722], [5.205, 9.457, 15.492], [0.319, 4.512, 16.881], [3.612, 7.319, 6.452], [2.71, 8.784, 10.992], [7.721, 10.218, 5.983], [0.664, 5.128, 5.803], [2.115, 6.365, 8.5], [6.062, 6.389, 8.19], [5.532, 6.79, 14.633], [2.249, 4.91, 6.044], [8.604, 1.15, 8.277], [9.87, 1.815, 5.819], [5.037, 4.458, 10.76], [7.717, 0.105, 12.252], [0.46, 9.214, 9.818], [9.361, 3.34, 5.482], [0.924, 1.578, 5.354], [7.606, 2.42, 8.092], [9.434, 7.773, 8.0], [8.337, 8.736, 5.681], [10.168, 7.788, 9.43], [4.711, 6.505, 7.33], [3.534, 2.441, 11.363], [7.852, 10.403, 7.596], [3.085, 0.004, 15.009], [9.651, 4.77, 6.226], [9.295, 4.494, 7.798], [0.747, 6.584, 9.297], [6.132, 10.405, 5.638], [3.072, 6.178, 5.396], [7.529, 6.537, 12.727], [4.128, 8.732, 5.866], [7.008, 7.414, 7.416], [8.808, 6.131, 5.891], [6.715, 4.896, 8.18], [2.352, 7.602, 7.462], [3.287, 3.018, 16.78], [8.712, 0.802, 5.24], [9.787, 7.912, 12.746], [2.51, 1.845, 7.551], [8.617, 0.994, 9.91], [9.017, 7.24, 10.45], [8.592, 3.974, 10.063], [8.617, 1.722, 23.687], [0.64, 8.837, 18.524], [5.797, 1.239, 18.143], [10.432, 6.966, 18.204], [5.94, 3.281, 18.615], [8.587, 3.472, 21.732], [10.482, 6.854, 15.074], [5.011, 5.166, 17.452], [0.932, 8.708, 23.76], [8.313, 3.879, 17.737], [5.179, 4.242, 15.034], [4.561, 5.248, 20.08], [4.742, 5.21, 22.216], [8.621, 8.714, 23.696], [8.584, 10.461, 21.74], [4.159, 0.067, 17.81], [5.861, 3.463, 21.92], [3.371, 1.714, 23.699], [8.59, 6.972, 21.731], [4.265, 1.703, 19.75], [0.617, 6.966, 21.931], [0.846, 5.142, 18.681], [1.842, 3.415, 19.13], [9.888, 5.156, 20.052], [3.373, 8.705, 23.687], [7.331, 6.963, 23.313], [0.504, 1.649, 16.609], [9.997, 5.218, 22.218], [1.171, 9.538, 16.605], [6.105, 2.108, 16.349], [7.326, 3.467, 23.313], [3.338, 6.943, 21.739], [3.389, 10.336, 19.685], [8.276, 10.251, 19.564], [9.997, 8.713, 22.23], [3.332, 10.467, 21.742], [3.332, 3.454, 21.733], [3.371, 5.201, 23.693], [9.998, 1.715, 22.225], [0.93, 1.716, 23.755], [0.928, 5.216, 23.751], [7.329, 10.465, 23.321], [3.341, 9.203, 16.539], [2.028, 7.425, 13.064], [0.609, 3.465, 21.934], [2.082, 10.461, 23.33], [6.182, 8.711, 23.744], [0.61, 10.463, 21.947], [4.164, 7.024, 19.155], [6.554, 4.023, 16.687], [6.176, 5.214, 23.742], [9.886, 8.797, 20.083], [8.618, 5.222, 23.683], [4.212, 5.881, 15.75], [3.887, 3.818, 18.849], [4.296, 6.765, 11.921], [7.097, 1.416, 19.727], [2.081, 6.957, 23.323], [8.41, 6.87, 19.599], [7.858, 6.995, 17.587], [4.74, 1.715, 22.222], [7.355, 8.538, 19.814], [6.178, 1.72, 23.746], [9.55, 1.843, 19.978], [4.595, 8.758, 20.123], [4.749, 8.709, 22.22], [7.855, 3.454, 19.68], [5.856, 10.464, 21.936], [7.747, 8.046, 14.88], [2.081, 3.461, 23.321], [5.863, 6.96, 21.922], [2.708, 5.764, 18.437], [4.243, 9.062, 13.053], [8.766, 9.455, 13.525], [0.589, 1.864, 18.697], [9.281, 5.969, 16.439], [4.787, 7.691, 17.331], [1.519, 3.313, 15.636], [9.579, 10.498, 15.06], [4.313, 2.378, 14.954], [9.695, 10.265, 17.84], [7.264, 5.327, 19.912], [1.486, 0.131, 19.305], [6.693, 8.505, 16.692], [2.412, 5.147, 14.854], [5.108, 1.036, 13.686], [1.904, 2.199, 12.05], [0.652, 3.241, 11.323], [1.342, 0.531, 11.734], [1.582, 6.717, 14.571], [2.618, 8.452, 18.601], [2.788, 7.458, 15.663], [7.043, 10.208, 17.821]]}, "structure_after_r2SCAN": {"cell_angstrom": [10.5, 10.5, 29.0], "elements": "Si Si Si O Si O Si O O O O Si Si Si Si O O Si O Si Si O O Si O Si O O Si O O Si O Si O Si Si O Si Si Si O O O O O O O O Si O O O O Si O O O O O O O O O O O O O O O O O O Hf Hf O O O O O O O O O Hf O O O O O O O O Hf O O O Hf O Hf O O Hf O Hf Hf Hf O O O Hf O O Hf Hf O O Hf O O Hf Hf O O O Hf Hf O O Hf Hf O Hf O O O O Hf Hf O O Hf O O O In In In O In O In O O O In O O Ge O O Ge O O O", "tags": "101111000111011101011101101001101000010001110000010101001001000001010111211112112111222122212111221211221122222222112222112121111211212112121221111111111111111111111", "positions_angstrom": [[4.461, 10.267, 14.022], [4.583, 10.281, 6.165], [4.55, 5.999, 10.523], [8.741, 2.529, 12.097], [1.753, 10.008, 10.453], [6.32, 2.118, 10.999], [7.96, 3.932, 8.55], [3.571, 0.845, 5.407], [2.392, 4.998, 7.669], [2.158, 2.592, 13.692], [5.742, 6.761, 9.723], [9.005, 6.711, 11.948], [2.43, 1.911, 5.924], [3.29, 8.038, 12.171], [4.937, 2.866, 10.566], [2.719, 0.505, 9.611], [4.439, 0.126, 7.768], [9.55, 3.734, 11.349], [9.932, 1.533, 7.423], [7.046, 6.722, 14.161], [7.798, 1.42, 11.298], [9.63, 5.193, 12.095], [4.771, 2.489, 8.946], [10.401, 0.247, 16.186], [7.581, 5.448, 15.101], [3.667, 1.329, 8.569], [3.19, 6.144, 9.698], [2.744, 3.464, 5.496], [8.448, 7.494, 6.722], [5.167, 9.56, 15.329], [0.286, 4.586, 16.778], [3.612, 7.319, 6.452], [2.701, 8.762, 10.862], [7.721, 10.218, 5.983], [0.664, 5.128, 5.803], [2.115, 6.365, 8.5], [6.062, 6.389, 8.19], [5.486, 6.9, 14.514], [2.249, 4.91, 6.044], [8.604, 1.15, 8.277], [9.87, 1.815, 5.819], [5.041, 4.472, 10.767], [7.654, 0.103, 12.19], [0.424, 9.234, 9.799], [9.361, 3.34, 5.482], [0.924, 1.578, 5.354], [7.606, 2.42, 8.092], [9.434, 7.773, 8.0], [8.337, 8.736, 5.681], [10.168, 7.79, 9.418], [4.711, 6.505, 7.33], [3.529, 2.46, 11.326], [7.852, 10.403, 7.596], [3.077, 0.153, 14.85], [9.651, 4.77, 6.226], [9.295, 4.494, 7.798], [0.754, 6.595, 9.302], [6.132, 10.405, 5.638], [3.072, 6.178, 5.396], [7.488, 6.583, 12.611], [4.128, 8.732, 5.866], [7.008, 7.414, 7.416], [8.808, 6.131, 5.891], [6.715, 4.896, 8.18], [2.352, 7.602, 7.462], [3.254, 3.142, 16.654], [8.712, 0.802, 5.24], [9.788, 7.895, 12.686], [2.51, 1.845, 7.551], [8.639, 1.011, 9.905], [9.003, 7.217, 10.404], [8.566, 3.983, 10.065], [8.548, 1.886, 23.502], [0.58, 8.966, 18.333], [5.742, 1.365, 17.973], [10.375, 7.092, 18.051], [5.893, 3.411, 18.424], [8.517, 3.637, 21.547], [10.416, 6.946, 15.037], [4.995, 5.312, 17.269], [0.863, 8.872, 23.575], [8.247, 4.092, 17.541], [5.08, 4.346, 14.859], [4.492, 5.402, 19.9], [4.672, 5.375, 22.032], [8.551, 8.879, 23.511], [8.515, 10.626, 21.555], [4.097, 0.207, 17.644], [5.792, 3.628, 21.735], [3.302, 1.879, 23.514], [8.52, 7.137, 21.546], [4.216, 1.85, 19.592], [0.547, 7.131, 21.746], [0.826, 5.29, 18.528], [1.813, 3.57, 19.006], [9.834, 5.296, 19.874], [3.303, 8.87, 23.502], [7.261, 7.128, 23.128], [0.454, 1.776, 16.454], [9.927, 5.383, 22.033], [1.14, 9.677, 16.434], [6.051, 2.201, 16.173], [7.256, 3.632, 23.128], [3.268, 7.108, 21.554], [3.309, 10.498, 19.508], [8.226, 10.404, 19.377], [9.928, 8.878, 22.045], [3.262, 10.632, 21.557], [3.263, 3.619, 21.548], [3.301, 5.366, 23.508], [9.928, 1.88, 22.04], [0.861, 1.881, 23.57], [0.858, 5.381, 23.566], [7.259, 10.63, 23.136], [3.301, 9.333, 16.376], [1.976, 7.491, 12.951], [0.54, 3.63, 21.749], [2.012, 10.626, 23.145], [6.112, 8.876, 23.559], [0.541, 10.628, 21.762], [4.104, 7.186, 19.001], [6.475, 4.126, 16.487], [6.106, 5.379, 23.557], [9.836, 8.953, 19.902], [8.548, 5.387, 23.499], [4.14, 5.984, 15.595], [3.846, 3.957, 18.674], [4.276, 6.782, 11.905], [7.052, 1.566, 19.544], [2.011, 7.122, 23.139], [8.358, 7.025, 19.423], [7.798, 7.128, 17.43], [4.671, 1.88, 22.038], [7.307, 8.695, 19.638], [6.109, 1.885, 23.561], [9.495, 2.01, 19.786], [4.531, 8.93, 19.946], [4.679, 8.874, 22.035], [7.806, 3.621, 19.499], [5.787, 10.629, 21.751], [7.707, 8.128, 14.737], [2.011, 3.626, 23.136], [5.793, 7.125, 21.737], [2.676, 5.912, 18.214], [4.182, 9.145, 12.919], [8.776, 9.472, 13.41], [0.557, 2.037, 18.536], [9.196, 5.99, 16.351], [4.73, 7.844, 17.187], [1.478, 3.42, 15.506], [9.568, 10.619, 14.874], [4.254, 2.455, 14.788], [9.634, 10.377, 17.644], [7.212, 5.481, 19.755], [1.411, 0.279, 19.123], [6.644, 8.627, 16.535], [2.317, 5.252, 14.734], [5.097, 1.132, 13.513], [1.895, 2.205, 11.972], [0.632, 3.233, 11.253], [1.351, 0.522, 11.707], [1.495, 6.826, 14.467], [2.551, 8.594, 18.456], [2.731, 7.58, 15.52], [6.992, 10.348, 17.644]]}, "run_times": ["melt and quench of 2 cells with the learned potential PET-MAD, 64 runs (165 atoms): 2,403 to 6,592 s each on 4 vCPUs (AMD EPYC, Intel Xeon).", "r²SCAN relaxation, 128 runs (165 atoms): 144 to 1,420 s each on 16 vCPUs (AMD EPYC, Intel Xeon).", "HSE06 single point, 4 runs (165 atoms): 436 to 690 s each on 16 vCPUs (AMD EPYC, Intel Xeon)."]}